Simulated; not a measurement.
{"formula": "Mg7FeSi4O16", "space_group": "P-1", "property": "band gap and magnetic moments under pressure", "method": {"name": "r²SCAN+U (U = 2.5 eV on Fe), from cells of slightly less and more volume with the shape and atoms relaxed, at 0 K", "program": "dft", "known_error": "In our tests of r²SCAN on nine mostly stiff crystals without moments, the gap's dE/d ln V was on average 1.0 eV from the measured one and its dE/dP 7 meV per GPa, though a soft crystal's error per GPa can be many times that, and those tests say nothing of a magnet's slopes."}, "notes": ["The remaining notes are on the crystal's structure and ground state.", "In our tests on oxides, the gap in r²SCAN with a U missed measured ones by 0.5 eV on average, and was about as often too wide as too narrow.", "r²SCAN+U can choose the wrong magnetic order, or give one to a crystal that really has none."], "caution": "Some of these results are doubtful; see the notes after them.", "values": {"gap_slope_with_pressure_meV_per_GPa": -2.7, "gap_slope_with_log_volume_eV": 0.35, "least_direct_gap_slope_with_log_volume_eV": 0.31, "log_moment_slope_with_log_volume": 0.0, "hydrostatic_bulk_modulus_GPa": 130}, "structure": {"cell": {"a": 4.771, "b": 5.98, "c": 10.219, "alpha": 89.87, "beta": 89.87, "gamma": 89.7}, "sites": [["Mg", "1a", 0, 0, 0], ["Mg", "1c", 0, 0.5, 0], ["Mg", "1f", 0.5, 0, 0.5], ["Mg", "2i", 0.0095, 0.7494, 0.2757], ["Mg", "2i", 0.493, 0.7506, 0.7784], ["Fe", "1h", 0.5, 0.5, 0.5], ["Si", "2i", 0.0721, 0.2463, 0.4035], ["Si", "2i", 0.4261, 0.2499, 0.9064], ["O", "2i", 0.2107, 0.2469, 0.5519], ["O", "2i", 0.2146, 0.4621, 0.3315], ["O", "2i", 0.2255, 0.029, 0.3367], ["O", "2i", 0.2348, 0.7502, 0.0909], ["O", "2i", 0.2676, 0.7542, 0.5954], ["O", "2i", 0.277, 0.0338, 0.8372], ["O", "2i", 0.2773, 0.249, 0.0531], ["O", "2i", 0.2779, 0.4679, 0.8376]], "relaxed_in": "r²SCAN+U (U = 2.5 eV on Fe)", "starting_structure": "a calculated one from the Materials Project"}, "ground_state": {"method": "r²SCAN+U", "program": "dft", "energy_above_hull_meV_per_atom": 1, "band_gap_eV": 3.37, "magnetic_order": "ferromagnetic", "kind_of_order_is_decided_in_this_method": false}, "notes_on_the_results": {"notes": ["With 2% less and more volume (steps of 0.02 in ln V), and the shape and atoms relaxed, in the same magnetic order, the pressure changes by +2.72 and −2.50 GPa, which is a bulk modulus of 130 GPa. Each 1% of volume changes a by 0.22%, b by 0.34% and c by 0.44%, and the angles too.", "The r²SCAN+U gap changes by −8 meV when squeezed and by +6 meV when stretched, so dE/d ln V is 0.35 eV and dE/dP is −2.7 meV per GPa.", "The least direct gap changes by −7 meV when squeezed and by +5 meV when stretched, so its dE/d ln V is 0.31 eV and its dE/dP is −2.3 meV per GPa.", "The integral of the spin density's size, which is 0.14 μB per atom, changes by 0.00% when squeezed and by 0.00% when stretched, so d ln m/d ln V is 0.00. The net moment doesn't change.", "A slope of under 1 eV in the volume is within the method's error, so even its sign is unsure.", "The remaining notes are on the crystal's structure and ground state.", "The magnetic order is undecided, since the lowest states are too close to rank with confidence.", "The gap depends on the order: in r²SCAN+U and on the same k-points, another state, with opposed spins and no net moment, has a gap that is 0.10 eV wider."]}, "run_times": {"this_property": ["r²SCAN+U relaxation in a fixed cell, 9 runs (28 atoms, 128 k-points, spin-polarised): from 58 s (2 steps) to 2.5 min (5 steps) on 16 vCPUs (AMD EPYC), summing to 17 min.", "r²SCAN+U single point with band energies, 3 runs (28 atoms, 128 k-points, spin-polarised): from 38 s (bands at 36 k-points) to 47 s (bands at 58 k-points) on 16 vCPUs (AMD EPYC), summing to 2.2 min.", "Together these used 5.0 vCPU-hours."]}}